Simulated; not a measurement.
{"material": "amorphous SiO₂/largely crystalline HfO₂ with an oxide layer of 75% Ta and 25% Gd", "family": "dipole layers between amorphous silica and largely crystalline hafnia", "design": {"dopant": "Gd", "codopant": "Ta", "share": 75}, "added_cations_1e14_per_cm2": {"Gd": 1.81, "Ta": 5.44}, "method": "Learned potentials made this structure. NEP89 quenched the two films, and PET-MAD relaxed them, and then, with every mass set to 25 u, melted the middle of the stack at 5000 K, held it at 3200 K for 4.5 ps, cooled it to 1400 K in 9 ps and then to 100 K, and relaxed it. r²SCAN in VASP at 420 eV (PAW, Γ point, dipole correction) then relaxed it for up to 12 steps, towards 0.12 eV/Å. Atoms tagged 0 stayed where the potentials put them, and those tagged 2 moved as one body. A threshold shift is the vacuum step of a blank, which is the same stack with a layer of HfO₂, less this stack's. The learned potential is poor for open 4f shells, so it melted Y in place of Gd, and only the DFT relaxation tells the two apart. There Gd is trivalent, with its 4f electrons held in the core, so their levels are left out of the gap. Our DFT code has no PAW file of Eu, Gd or Yb with 4f in the core, so VASP calculated these cells. The undoped ones are our DFT code's.", "check_against_measurements": "This method missed its check: for six elements, differences between mean shifts were 0.32 V off, where 0.25 was allowed and predicting no change gives 0.44. That supports a large change's direction, and not its size. The other quantities are unchecked. Measured with Gd alone, in other stacks: about −0.35 V from a cap of unknown dose, though +0.11 V without the gate's silicon overlayer (Caraveo-Frescas et al., Applied Physics Letters, 2012).", "limits": "There is no silicon channel, gate metal or fixed charge, and the layer was put at the interface by hand. The potentials have no explicit long-range electrostatics. PET-MAD's energies favour large dipoles more than r²SCAN's do, so it probably exaggerates differences between layers. The slab's free faces can set its gap. The melt's height is fixed by an assumed volume for each oxide, which the added thickness mostly repeats.", "note": "This is one small glass. Its step scatters from glass to glass by 0.6 to 1.2 V, depending on the layer, so only the mean of many is a prediction. A state's shares are of its weight inside VASP's PAW spheres, and another division would give other shares.", "zero_of_the_shifts": "The blank only adds HfO₂ to HfO₂, which should shift nothing, yet its vacuum step lies 0.26 ± 0.05 V from that of the stack with no layer, for an unknown cause. So the zero of these shifts is unsure by about that much, and those from the blank were mostly more negative than the measured ones. This layer's mean shift is negative from the blank and positive from the stack with no layer, so the calculation doesn't show which way it moves a threshold.", "threshold_shift_of_all_cells_V": {"mean": -0.2, "standard_error": 0.069, "cells": 125, "mean_from_the_stack_with_no_layer": 0.067}, "r2SCAN": {"vacuum_step_hafnia_less_silica_eV": -1.504, "slab_gap_eV": 3.972, "highest_filled_state_shares": {"O": 0.94, "Si": 0.0, "Hf": 0.05, "Ta": 0.01, "Gd": 0.0}, "lowest_empty_state_shares": {"O": 0.13, "Si": 0.0, "Hf": 0.06, "Ta": 0.79, "Gd": 0.01}, "threshold_shift_V": 0.043, "largest_force_left_eV_per_angstrom": 0.293, "dopants": {"Gd": {"effective_coordination_number": 4.96, "oxygen_bond_angstrom": 2.257, "share_of_its_oxygens_on_Si": 0.09, "share_of_its_oxygens_on_Hf": 0.82}, "Ta": {"effective_coordination_number": 4.79, "oxygen_bond_angstrom": 1.938, "share_of_its_oxygens_on_Si": 0.25, "share_of_its_oxygens_on_Hf": 0.64}}, "Si_O_Si_bridges": 42, "oxygens_on_one_Si": 12, "O_O_bonds": 0}, "structure_from_the_learned_potentials": {"cell_angstrom": [10.5, 10.5, 30.0], "elements": "O Si O O O O O O O O O O O Si Si Si O O Si Si O O O O Si Si O Si Si O Si O Si O O O O Si O Si Si O O O Si O O O O O Si O O O O O O O Si O Si O Si O O Si Si Si Si O O O Hf O O Hf Hf O O O O O O O O O O O O Hf O O O Hf O Hf O O O O O O Hf O Hf O O Hf Hf Hf O O Hf O O O Hf Hf O O O O Hf O Hf Hf O Hf O Hf O Hf O O Hf Hf O O O Hf O O O Hf Ta O O Ta O O Ta Gd O O O O O O O O O Gd Ta O O Ta O O O Ta", "tags": "01100111000100001100110111110001100100111000001010010110000111100011001111121122222111212221111211212221112211212222112211212122112221122211121211111111111111111111111111", "positions_angstrom": [[9.02, 7.674, 6.214], [8.222, 8.591, 12.413], [3.847, 7.837, 10.393], [6.569, 7.898, 8.824], [5.704, 0.952, 7.866], [2.683, 0.888, 12.936], [7.688, 7.461, 13.497], [2.672, 1.379, 10.248], [7.184, 9.766, 6.276], [5.627, 4.313, 5.648], [6.888, 3.154, 7.533], [1.217, 4.472, 11.972], [9.786, 10.264, 6.174], [10.114, 6.482, 6.552], [3.222, 9.884, 6.494], [6.782, 3.162, 5.904], [0.963, 1.298, 14.829], [1.765, 6.543, 13.615], [4.653, 4.762, 6.914], [9.652, 3.538, 6.189], [5.683, 5.976, 10.494], [1.493, 6.998, 11.019], [3.261, 10.345, 8.046], [5.875, 2.867, 9.884], [4.593, 6.772, 11.348], [2.293, 7.876, 9.895], [1.807, 9.421, 9.862], [9.947, 1.366, 15.464], [9.175, 4.836, 8.811], [6.327, 1.685, 5.414], [5.993, 0.391, 6.342], [6.958, 10.261, 10.052], [2.551, 1.31, 14.513], [0.166, 2.249, 6.047], [3.303, 5.57, 6.489], [9.778, 5.998, 12.547], [5.41, 5.811, 7.88], [2.508, 6.942, 6.906], [3.115, 5.423, 15.766], [5.829, 2.97, 11.504], [7.669, 8.906, 9.491], [2.224, 7.022, 8.499], [3.272, 8.268, 6.414], [9.987, 6.098, 8.144], [8.67, 9.215, 6.705], [1.891, 0.118, 5.873], [8.297, 8.205, 10.829], [4.352, 3.371, 7.75], [4.734, 0.142, 11.438], [10.084, 5.055, 5.742], [0.534, 0.724, 6.576], [9.81, 4.47, 10.224], [1.067, 7.062, 6.195], [5.564, 5.818, 14.961], [6.513, 4.081, 12.428], [8.748, 9.251, 8.326], [8.274, 3.358, 5.333], [9.363, 3.619, 7.772], [5.638, 2.512, 8.339], [4.275, 2.692, 11.879], [6.358, 0.173, 11.5], [3.575, 5.665, 11.95], [10.08, 4.596, 11.807], [4.597, 10.316, 5.774], [0.81, 0.624, 8.206], [6.348, 6.304, 9.08], [3.548, 1.259, 11.639], [1.984, 5.886, 12.123], [2.168, 0.381, 9.096], [7.698, 5.417, 9.075], [7.079, 9.74, 12.6], [9.218, 3.44, 12.508], [8.797, 8.739, 16.778], [6.86, 8.695, 21.055], [4.149, 5.98, 20.132], [1.971, 0.801, 24.235], [1.788, 10.462, 20.463], [7.92, 9.478, 18.367], [3.72, 7.2, 24.666], [3.72, 10.007, 24.607], [7.218, 10.009, 24.615], [7.221, 1.95, 24.665], [3.72, 4.757, 24.612], [7.09, 0.833, 20.781], [5.579, 2.969, 19.319], [1.976, 6.521, 18.989], [8.96, 4.804, 22.659], [0.457, 8.824, 21.024], [8.969, 7.525, 22.851], [8.969, 0.803, 24.237], [5.468, 10.052, 22.653], [5.347, 8.752, 18.848], [7.56, 7.029, 17.442], [3.603, 7.775, 19.236], [10.381, 0.834, 20.472], [1.97, 6.052, 24.239], [3.209, 2.836, 14.626], [3.703, 3.56, 20.993], [8.959, 10.052, 22.653], [8.532, 2.143, 18.939], [7.218, 4.76, 24.62], [5.469, 4.804, 22.658], [5.471, 0.802, 24.238], [6.924, 4.31, 17.224], [5.63, 4.504, 20.545], [3.769, 0.827, 20.495], [3.72, 1.948, 24.665], [0.221, 3.388, 23.139], [8.469, 5.359, 16.841], [2.284, 5.044, 20.442], [1.968, 4.799, 22.656], [0.438, 5.923, 20.764], [3.722, 8.637, 23.136], [1.971, 2.273, 22.847], [5.47, 7.525, 22.853], [1.967, 10.048, 22.652], [10.286, 7.289, 13.975], [9.015, 5.127, 20.462], [0.218, 10.007, 24.604], [0.221, 7.2, 24.665], [4.266, 3.206, 17.125], [9.516, 10.406, 16.022], [0.221, 8.637, 23.135], [1.909, 1.216, 18.807], [7.22, 3.393, 23.142], [7.261, 7.83, 19.298], [7.222, 7.201, 24.667], [3.721, 3.388, 23.139], [10.193, 3.376, 20.849], [5.471, 10.142, 20.548], [0.222, 1.948, 24.664], [8.969, 6.054, 24.242], [5.472, 2.275, 22.853], [7.504, 3.523, 21.074], [4.652, 9.716, 16.596], [5.471, 6.053, 24.243], [8.97, 2.276, 22.851], [0.219, 4.758, 24.61], [7.007, 5.823, 20.011], [3.634, 2.286, 19.012], [2.158, 3.776, 18.957], [1.97, 7.522, 22.849], [1.137, 8.106, 15.392], [7.22, 8.642, 23.139], [2.744, 7.244, 15.438], [9.954, 2.523, 16.587], [3.804, 8.777, 20.998], [0.424, 7.609, 19.566], [5.003, 0.72, 17.876], [8.396, 4.563, 14.902], [8.727, 1.711, 20.726], [6.719, 2.298, 17.579], [8.677, 1.743, 14.468], [6.302, 8.898, 15.687], [10.295, 8.122, 17.899], [9.264, 6.988, 15.627], [9.682, 8.906, 13.011], [6.07, 2.999, 14.976], [6.751, 1.68, 11.987], [3.449, 0.338, 15.48], [9.062, 7.192, 19.986], [0.23, 2.702, 18.557], [7.791, 3.287, 13.788], [9.542, 4.813, 18.491], [1.984, 9.005, 19.129], [5.943, 7.482, 14.322], [4.069, 8.236, 14.599], [5.311, 7.552, 12.54], [3.52, 8.059, 17.095], [4.462, 3.946, 15.493]]}, "structure_after_r2SCAN": {"cell_angstrom": [10.5, 10.5, 30.0], "elements": "O Si O O O O O O O O O O O Si Si Si O O Si Si O O O O Si Si O Si Si O Si O Si O O O O Si O Si Si O O O Si O O O O O Si O O O O O O O Si O Si O Si O O Si Si Si Si O O O Hf O O Hf Hf O O O O O O O O O O O O Hf O O O Hf O Hf O O O O O O Hf O Hf O O Hf Hf Hf O O Hf O O O Hf Hf O O O O Hf O Hf Hf O Hf O Hf O Hf O O Hf Hf O O O Hf O O O Hf Ta O O Ta O O Ta Gd O O O O O O O O O Gd Ta O O Ta O O O Ta", "tags": "01100111000100001100110111110001100100111000001010010110000111100011001111121122222111212221111211212221112211212222112211212122112221122211121211111111111111111111111111", "positions_angstrom": [[9.02, 7.674, 6.214], [8.252, 8.545, 12.386], [3.79, 7.849, 10.381], [6.569, 7.898, 8.824], [5.704, 0.952, 7.866], [2.676, 0.728, 12.928], [7.638, 7.424, 13.413], [2.699, 1.346, 10.261], [7.184, 9.766, 6.276], [5.627, 4.313, 5.648], [6.888, 3.154, 7.533], [1.17, 4.452, 11.946], [9.786, 10.264, 6.174], [10.114, 6.482, 6.552], [3.222, 9.884, 6.494], [6.782, 3.162, 5.904], [0.89, 0.951, 14.798], [1.651, 6.497, 13.593], [4.653, 4.762, 6.914], [9.652, 3.538, 6.189], [5.656, 6.0, 10.493], [1.415, 6.996, 10.993], [3.261, 10.345, 8.046], [5.835, 2.847, 9.89], [4.534, 6.782, 11.323], [2.239, 7.88, 9.886], [1.765, 9.423, 9.842], [9.82, 0.888, 15.315], [9.175, 4.836, 8.811], [6.327, 1.685, 5.414], [5.993, 0.391, 6.342], [6.974, 10.257, 10.039], [2.49, 1.1, 14.52], [0.166, 2.249, 6.047], [3.303, 5.57, 6.489], [9.671, 5.824, 12.671], [5.41, 5.811, 7.88], [2.508, 6.942, 6.906], [3.208, 5.18, 15.763], [5.804, 2.946, 11.506], [7.675, 8.9, 9.482], [2.224, 7.022, 8.499], [3.272, 8.268, 6.414], [9.987, 6.098, 8.144], [8.67, 9.215, 6.705], [1.891, 0.118, 5.873], [8.32, 8.183, 10.8], [4.352, 3.371, 7.75], [4.76, 0.095, 11.445], [10.084, 5.055, 5.742], [0.534, 0.724, 6.576], [9.753, 4.448, 10.245], [1.067, 7.062, 6.195], [5.704, 5.712, 14.876], [6.546, 4.027, 12.412], [8.748, 9.251, 8.326], [8.274, 3.358, 5.333], [9.363, 3.619, 7.772], [5.638, 2.512, 8.339], [4.27, 2.625, 11.92], [6.379, 0.137, 11.493], [3.506, 5.685, 11.925], [10.024, 4.484, 11.835], [4.597, 10.316, 5.774], [0.81, 0.624, 8.206], [6.348, 6.304, 9.08], [3.552, 1.188, 11.664], [1.906, 5.883, 12.085], [2.168, 0.381, 9.096], [7.698, 5.417, 9.075], [7.14, 9.725, 12.581], [9.222, 3.278, 12.518], [8.249, 8.569, 16.664], [6.371, 8.664, 20.976], [3.62, 5.895, 20.115], [1.45, 0.778, 24.147], [1.386, 10.3, 20.394], [7.39, 9.412, 18.227], [3.2, 7.176, 24.579], [3.199, 9.983, 24.519], [6.698, 9.985, 24.527], [6.701, 1.927, 24.578], [3.2, 4.734, 24.524], [6.591, 0.773, 20.639], [5.084, 2.916, 19.305], [1.493, 6.398, 18.916], [8.44, 4.781, 22.571], [-0.037, 8.724, 20.95], [8.449, 7.502, 22.763], [8.449, 0.78, 24.149], [4.948, 10.029, 22.566], [4.888, 8.526, 18.818], [6.978, 6.907, 17.42], [3.097, 7.65, 19.179], [9.971, 0.728, 20.422], [1.45, 6.028, 24.152], [3.134, 2.61, 14.66], [3.193, 3.494, 20.933], [8.439, 10.029, 22.565], [8.131, 2.056, 18.956], [6.698, 4.736, 24.533], [4.949, 4.78, 22.57], [4.951, 0.779, 24.151], [6.128, 4.062, 16.907], [5.112, 4.459, 20.505], [3.304, 0.775, 20.494], [3.2, 1.924, 24.577], [-0.299, 3.365, 23.051], [7.747, 5.224, 16.709], [1.779, 4.928, 20.342], [1.448, 4.776, 22.569], [-0.091, 5.733, 20.587], [3.202, 8.614, 23.048], [1.451, 2.25, 22.76], [4.95, 7.501, 22.766], [1.447, 10.025, 22.564], [10.027, 7.102, 14.109], [8.461, 4.992, 20.344], [-0.302, 9.984, 24.517], [-0.299, 7.176, 24.577], [3.952, 2.686, 17.081], [9.318, 9.884, 15.684], [-0.3, 8.613, 23.047], [1.5, 1.063, 18.779], [6.7, 3.37, 23.054], [6.816, 7.751, 19.265], [6.701, 7.178, 24.58], [3.201, 3.365, 23.051], [9.673, 3.274, 20.813], [4.982, 10.082, 20.394], [-0.298, 1.925, 24.576], [8.449, 6.03, 24.154], [4.952, 2.252, 22.765], [6.978, 3.476, 21.012], [4.448, 9.422, 16.659], [4.951, 6.029, 24.155], [8.45, 2.253, 22.763], [-0.301, 4.734, 24.522], [6.465, 5.753, 19.912], [3.167, 2.186, 18.994], [1.72, 3.657, 18.852], [1.45, 7.499, 22.762], [0.84, 7.432, 15.681], [6.7, 8.619, 23.051], [2.59, 6.91, 15.402], [9.702, 1.866, 16.572], [3.239, 8.761, 20.895], [-0.078, 7.486, 19.496], [4.678, 0.391, 18.113], [8.283, 4.147, 15.039], [8.306, 1.558, 20.744], [6.287, 1.978, 17.765], [8.67, 1.404, 14.243], [6.184, 8.828, 15.679], [9.698, 7.974, 17.884], [8.731, 6.777, 15.617], [9.722, 8.72, 13.017], [5.955, 2.657, 14.765], [6.752, 1.65, 11.973], [3.356, 0.101, 15.513], [8.553, 7.054, 20.003], [-0.21, 2.488, 18.482], [7.74, 2.987, 13.743], [8.783, 4.634, 18.327], [1.479, 8.866, 19.021], [5.877, 7.408, 14.269], [3.969, 8.008, 14.704], [5.216, 7.6, 12.515], [3.206, 7.861, 17.083], [4.496, 3.642, 15.593]]}, "run_times": ["melt and quench of 2 cells with the learned potential PET-MAD, 64 runs (170 atoms): 2,797 to 6,468 s each on 4 vCPUs (AMD EPYC, Intel Xeon).", "r²SCAN relaxation in VASP, 127 runs (170 atoms): 1,144 to 11,300 s each on 16 vCPUs (AMD EPYC, Intel Xeon).", "HSE06 single point in VASP, 4 runs (170 atoms): 1,618 to 2,633 s each on 16 vCPUs (AMD EPYC)."]}